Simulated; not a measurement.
{"formula": "GdNiB5O10", "space_group": "P2_1/c", "property": "band gap and magnetic moments under pressure", "method": {"name": "r²SCAN+U (U = 2.4 eV on Ni), from cells of slightly less and more volume with the shape and atoms relaxed, at 0 K", "program": "dft", "known_error": "In our tests of r²SCAN on nine mostly stiff crystals without moments, the gap's dE/d ln V was on average 1.0 eV from the measured one and its dE/dP 7 meV per GPa, though a soft crystal's error per GPa can be many times that, and those tests say nothing of a magnet's slopes."}, "notes": ["The remaining notes are on the crystal's structure and ground state.", "In our tests on oxides, the gap in r²SCAN with a U missed measured ones by 0.5 eV on average, and was about as often too wide as too narrow.", "r²SCAN+U can choose the wrong magnetic order, or give one to a crystal that really has none."], "caution": "The crystal's structure or ground state is in some doubt; see the notes after the results.", "values": {"gap_slope_with_pressure_meV_per_GPa": 13.2, "gap_slope_with_log_volume_eV": -2.17, "least_direct_gap_slope_with_log_volume_eV": -3.47, "log_moment_slope_with_log_volume": 0.01, "hydrostatic_bulk_modulus_GPa": 164}, "structure": {"cell": {"a": 8.533, "b": 7.564, "c": 12.307, "beta": 129.98}, "sites": [["Gd", "4e", 0.0556, 0.1794, 0.2375], ["Ni", "4e", 0.4712, 0.5897, 0.8713], ["B", "4e", 0.0866, 0.6759, 0.6048], ["B", "4e", 0.1556, 0.6017, 0.994], ["B", "4e", 0.2794, 0.0337, 0.0567], ["B", "4e", 0.3413, 0.575, 0.255], ["B", "4e", 0.4767, 0.1881, 0.9107], ["O", "4e", 0.0272, 0.7284, 0.9813], ["O", "4e", 0.0958, 0.1082, 0.9205], ["O", "4e", 0.1187, 0.5562, 0.8743], ["O", "4e", 0.1913, 0.7044, 0.2273], ["O", "4e", 0.2344, 0.5288, 0.6496], ["O", "4e", 0.3143, 0.0925, 0.8], ["O", "4e", 0.3134, 0.5346, 0.1242], ["O", "4e", 0.3299, 0.6236, 0.51], ["O", "4e", 0.4217, 0.1509, 0.4292], ["O", "4e", 0.4558, 0.1518, 0.1385]], "relaxed_in": "r²SCAN+U (U = 2.4 eV on Ni)", "starting_structure": "a measured one from the Crystallography Open Database"}, "ground_state": {"method": "r²SCAN+U", "program": "dft", "energy_above_hull_meV_per_atom": 0, "band_gap_eV": 3.95, "magnetic_order": "ferrimagnetic", "kind_of_order_is_decided_in_this_method": false}, "notes_on_the_results": {"notes": ["With 2% less and more volume (steps of 0.02 in ln V), and the shape and atoms relaxed, in the same magnetic order, the pressure changes by +3.43 and −3.14 GPa, which is a bulk modulus of 164 GPa. Each 1% of volume changes a by 0.50%, b by 0.31% and c by 0.46%, and the angles too.", "The r²SCAN+U gap changes by +41 meV when squeezed and by −46 meV when stretched, so dE/d ln V is −2.17 eV and dE/dP is 13.2 meV per GPa.", "The least direct gap changes by +68 meV when squeezed and by −71 meV when stretched, so its dE/d ln V is −3.47 eV and its dE/dP is 21.1 meV per GPa.", "The integral of the spin density's size, which is 0.54 μB per atom, changes by −0.03% when squeezed and by +0.02% when stretched, so d ln m/d ln V is 0.01. The net moment doesn't change.", "The remaining notes are on the crystal's structure and ground state.", "The magnetic order is undecided, since the lowest states are too close to rank with confidence."]}, "run_times": {"this_property": ["r²SCAN+U relaxation in a fixed cell, 9 runs (68 atoms, 75 k-points, spin-polarised): from 94 s (4 steps) to 6.0 min (6 steps) on 16 vCPUs, summing to 25 min.", "r²SCAN+U single point with band energies, 3 runs (68 atoms, 75 k-points, spin-polarised): from 60 s (bands at 50 k-points) to 3.0 min (bands at 51 k-points) on 16 vCPUs, summing to 6.7 min.", "Together these used 8.4 vCPU-hours."]}}